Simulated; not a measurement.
{"formula": "MnHP2O7", "space_group": "P2_1/c", "property": "magnetic ordering temperature, exchange couplings and magnons", "method": {"name": "r²SCAN+U (U = 1.7 eV on Mn) fit to collinear orders' energies, with a classical Monte Carlo", "program": "The DFT code and UppASD 6.0.2", "known_error": "On oxides and fluorides with a U it was mostly too low, and came within a quarter of the measured ordering temperature for 7 of 9 in our first test but only 1 of 11 in a second, where it gave 0.1 to 2 times the measured one, and it was far too high for a ferromagnetic iodide."}, "notes": ["These values belong to the calculated collinear order, which may well not be the real one, and another order would have others.", "The couplings are from the energies of collinear orders, with the relaxed crystal held. 11 runs were made, in cells of up to 88 atoms. The k-meshes have 12 to 24 points.", "The Curie–Weiss temperature is much rougher than an ordering temperature, and can have the wrong sign where couplings compete.", "A coupling's neighbours are the number of such pairs that an atom of its first site has, on average.", "With the same couplings, quantum spins S would have mean-field and Curie–Weiss temperatures (S + 1)/S times as large as these classical ones.", "With a U the couplings and magnons may still be too strong. Classical spins order too low, which can hide that in the temperature.", "The remaining notes are on the crystal's structure and ground state.", "In our tests on oxides, the gap in r²SCAN with a U missed measured ones by 0.5 eV on average, and was about as often too wide as too narrow.", "r²SCAN+U can choose the wrong magnetic order, or give one to a crystal that really has none."], "caution": "Some of these results are doubtful; see the notes after them.", "values": {"neel_temperature_K": null, "mean_field_temperature_K": null, "curie_weiss_temperature_K": 5.7, "model_keeps_the_order": null, "magnon_bandwidth_meV": null, "mean_spins_with_what_they_induce_μB": {"Mn": 4.0}, "chief_couplings": [{"pair": "Mn–Mn", "distance_Å": 3.45, "neighbours": 1, "spins": "opposed", "J_meV": 0.98}, {"pair": "Mn–Mn", "distance_Å": 4.87, "neighbours": 1, "spins": "parallel", "J_meV": 1.13}, {"pair": "Mn–Mn", "distance_Å": 4.94, "neighbours": 2, "spins": "opposed", "J_meV": -0.76}, {"pair": "Mn–Mn", "distance_Å": 5.31, "neighbours": 2, "spins": "parallel", "J_meV": 1.09}, {"pair": "Mn–Mn", "distance_Å": 5.98, "neighbours": 2, "spins": "opposed", "J_meV": -0.65}]}, "structure": {"cell": {"a": 4.943, "b": 12.65, "c": 8.598, "beta": 113.48}, "sites": [["Mn", "4e", 0.133, 0.1265, 0.0059], ["H", "4e", 0.4835, 0.1708, 0.609], ["P", "4e", 0.1777, 0.6762, 0.2415], ["P", "4e", 0.4024, 0.0377, 0.7516], ["O", "4e", 0.0762, 0.1499, 0.2084], ["O", "4e", 0.0915, 0.7486, 0.5929], ["O", "4e", 0.1904, 0.0999, 0.8035], ["O", "4e", 0.254, 0.5694, 0.1652], ["O", "4e", 0.3065, 0.5123, 0.5974], ["O", "4e", 0.4534, 0.0916, 0.6063], ["O", "4e", 0.4586, 0.709, 0.388]], "relaxed_in": "r²SCAN+U (U = 1.7 eV on Mn)", "starting_structure": "a measured one from the Crystallography Open Database"}, "ground_state": {"method": "r²SCAN+U", "program": "dft", "energy_above_hull_meV_per_atom": 0, "magnetic_order": "antiferromagnetic"}, "notes_on_the_results": {"notes": ["They are fitted to E = −Σ J e·e over pairs of unit vectors, so a positive J favours parallel spins. There are 5 couplings, out to 6.0 Å, which take in those of longer bonds. The fit misses the energies by 0.13 meV per spin, where those energies span 4.7 meV per spin. So large a misfit could hide weak couplings that matter, so the results are rough.", "All of one atom's couplings add up to: Mn +5.15 meV. In such a sum each counts as positive where it favours this order. In the model, parallel spins lie 1.8 meV per spin above this order, with the structure held.", "Cooled in UppASD, the model ends in a spiral or canted state, 0.06 meV per spin below this order. That gain is 2.1% of the cooled state's energy. In that state the Mn–Mn pairs at 3.45 Å that are opposed in this order have a mean cosine of −0.14, and the Mn–Mn pairs at 4.87 Å that are parallel in this order have a mean cosine of +0.51. The gain is under twice what the fit misses its own energies by, so it doesn't show which state is really lower.", "In a classical Monte Carlo (UppASD) the cooled state orders at 11 K, against 20 K in mean field. Since that state isn't the collinear order that was calculated, neither of its temperatures is given as a value."]}, "run_times": {"this_property": ["r²SCAN+U single point, 11 runs (spin-polarised): from 19 s (44 atoms, 24 k-points) to 39 s (88 atoms, 12 k-points) on 16 vCPUs (AMD EPYC), summing to 5.4 min.", "UppASD, classical Heisenberg Monte Carlo temperature scan with the model's ground state (8 spins and 32 couplings per cell, supercells of some thousands of spins): 49 s on 16 vCPUs (Intel Xeon).", "Together these used 1.7 vCPU-hours."]}}